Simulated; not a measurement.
{"formula": "TaMn2Co3", "space_group": "Cmmm", "property": "orbital make-up of the electronic states", "method": {"name": "r²SCAN, with Löwdin's projections of the states", "program": "our DFT code", "known_error": "In our tests on 61 crystals, our DFT code and VASP agreed within 0.05 eV on a centre and 1 point on a share nine times in ten, but another choice of orbitals often changes a share by 10 to 60% of itself, and typically moves a centre by 0.1 eV, or by 0.3 for an early metal's d and 0.7 for a metal's p."}, "notes": ["Our DFT code projects the states on free atoms' orbitals, made orthogonal by Löwdin's method, and our own script averages over energy, so counts and shares are approximate.", "A shell's centre is the mean energy of the middle 80% of its filled states, over all its element's atoms, and its marks are the means around their 10% and 90% points. Its count includes its share of the bonds, so a formally empty shell has one too.", "Energies are from the Fermi level, and states are counted down to −12 eV, or −17 for Ta 5d. A shell may have gaps between its marks, so its centre is a mean and needn't be a level. Weight in a distant band can pull a mark far out, and the centre too.", "Densities of states are of both spins, and are converged to about 5%, except beside narrow peaks and in dips. Those at the Fermi level are averaged over about 0.1 eV, so beside a steep edge they take in its tail.", "The rest of the states lies in shells that aren't named, such as most elements' outer s, or in no orbital, as between the atoms. Most metals' empty p shells aren't projected on, so their neighbours' counts and shares take in part of that weight.", "These states are calculated without spin–orbit coupling, which would split Ta 5d.", "The remaining notes are on the crystal's structure and ground state.", "r²SCAN puts the magnetic metals Cr, Fe and Co too low in energy beside many of their compounds, so one that has been made can seem unstable, most of all where that element is among its competing phases.", "r²SCAN can give a metal moments that are too large, or that the real one lacks, and can choose the wrong order.", "r²SCAN's large moments on Mn made several metals' volumes over 5% too large in our tests."], "structure": {"cell": {"a": 4.175, "b": 12.51, "c": 5.847}, "sites": [["Ta", "4i", 0, 0.3388, 0], ["Mn", "2a", 0, 0, 0], ["Mn", "2d", 0, 0, 0.5], ["Mn", "4j", 0, 0.3323, 0.5], ["Co", "4l", 0, 0.5, 0.2562], ["Co", "8n", 0, 0.1672, 0.2517]], "relaxed_in": "r²SCAN", "starting_structure": "a calculated one from the Alexandria database"}, "values": {"filled_shells": {"Ta 5d": {"electrons_per_atom": 4.1, "centre_eV": -3.13, "lower_mark_eV": -4.9, "upper_mark_eV": -1.1}, "Mn 3d": {"electrons_per_atom": 5.7, "centre_eV": -2.38, "lower_mark_eV": -4.3, "upper_mark_eV": -0.9}, "Co 3d": {"electrons_per_atom": 7.8, "centre_eV": -2.21, "lower_mark_eV": -4.0, "upper_mark_eV": -1.0}}, "states_at_the_fermi_level_per_eV_per_atom": 0.32, "mean_states_per_eV_per_atom_in_ranges_from_the_fermi_level": {"−1.5 to 0 eV": 1.31, "−0.3 to 0 eV": 0.32, "0 to 0.3 eV": 0.3, "0 to 1.5 eV": 0.4}, "shares_at_the_fermi_level_percent": {"Co 3d": 26, "Ta 5d": 23, "Mn 3d": 20, "the rest": 31}, "states_at_the_fermi_level_per_eV_per_atom_of_its_element": {"Ta 5d": 0.43, "Mn 3d": 0.19, "Co 3d": 0.16}}, "ground_state": {"method": "r²SCAN", "program": "our DFT code", "energy_above_hull_meV_per_atom": 8, "magnetic_order": "ferromagnetic"}, "notes_on_the_results": {"notes": ["Within 1.5 eV of the Fermi level the density of states, per eV and atom and averaged over about 0.1 eV, is highest (2.48) at the lower end of that range. Within 1.5 eV of the Fermi level it is lowest (0.30) at +0.25 eV."]}, "run_times": {"this_property": ["Our DFT code, r²SCAN single point with density of states (12 atoms, 486 k-points, 3,179-point k-mesh for the density of states, spin-polarised): 2.6 min on 16 vCPUs (Intel Xeon)."]}}